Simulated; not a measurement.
{"formula": "CrMnFe", "space_group": "P3m1", "property": "optical response and colour of a metal", "method": {"name": "r²SCAN", "program": "dft", "known_error": "In our tests on 21 metals, its reflectance near 633 nm missed the measured one by 4 percentage points in the median, but by 19 to 28 in copper, TiN and AuAl₂, and in an earlier test by 38 in VN."}, "notes": ["The spectrum is that of independent particles, without local fields or spin–orbit coupling. The free electrons' damping isn't calculated, but taken as 0.1 eV. The transitions between bands are smeared by 0.1 eV, and their lifetimes, which would smooth peaks and dips, are left out.", "A reflectance is a flat surface's at normal incidence, and the colour is that of its mirror reflection in daylight. They and ε are means over polarisations. The film is free-standing and has that mean ε, and the sunlight is AM1.5G. The sphere is far smaller than the wavelength, and a value for a range is a mean over photon energy. The dip is the lowest clear local minimum from 390 to 750 nm, and its place is only rough.", "These are the figures of the magnetic order that is given, and can change much with that order. The plasma energy and colour can be far off if the moments are false.", "The lowest plasmon is taken as the first energy at which ε₁ rises through zero with an ε₂ under 2, or under 5 if that zero is sharp. The strongest peak of energy loss can lie far higher. Over 8 eV ε₁ often grazes zero, so the plasmon can be many eV wide, and another zero could have counted. Its energy hasn't been tested against measurement.", "The remaining notes are on the crystal's structure and ground state.", "r²SCAN puts the magnetic metals Cr, Fe and Co too low in energy beside many of their compounds, so one that has been made can seem unstable, most of all where that element is among its competing phases.", "r²SCAN can give a metal moments that are too large, or that the real one lacks, and can choose the wrong order.", "r²SCAN's large moments on Mn made several metals' volumes over 5% too large in our tests."], "structure": {"cell": {"a": 4.072, "c": 2.594}, "sites": [["Cr", "1a", 0, 0, 0], ["Mn", "1b", "1/3", "2/3", 0.3232], ["Fe", "1c", "2/3", "1/3", 0.7022]], "relaxed_in": "r²SCAN", "starting_structure": "a calculated one from the Alexandria database"}, "values": {"unscreened_plasma_energy_of_free_electrons_eV": 4.43, "least_unscreened_plasma_energy_over_polarisations_eV": 3.87, "polarisation_of_plasmon_and_onset": "along c", "lowest_plasmon_eV": 12.02, "interband_onset_eV": null, "reflectance_percent": {"450 nm": 56, "550 nm": 56, "633 nm": 57, "650 nm": 56}, "permittivity_at_633_nm": {"ε1": 5.5, "ε2": 28}, "dip_in_reflectance": {"wavelength_nm": 420, "reflectance_percent": 51}, "interband_ε2": {"0.5 eV": 65, "0.75 eV": 51, "1 eV": 32, "1.25 eV": 29, "1.5 eV": 27, "2 eV": 28, "3 eV": 19, "5 eV": 8.7}, "colour_CIELAB": {"L*": 80, "a*": 0, "b*": 1, "C*": 1}, "sunlight_absorbed_by_an_opaque_piece_percent": 40, "daylight_through_a_10_nm_film_percent": 17, "width_of_hyperbolic_range_eV": 0.0, "absorption_of_a_small_sphere_in_water_um2_per_um3": {"400 to 700 nm": 11, "700 to 1350 nm": 4.7}, "mean_interband_ε2_from_800_to_2500_nm": 38}, "ground_state": {"method": "r²SCAN", "program": "dft", "energy_above_hull_meV_per_atom": 186, "magnetic_order": "ferrimagnetic"}, "notes_on_the_results": {"notes": ["The free electrons' plasma energy is 4.43 eV (3.9 across c and 5.4 along c). The plasmon is given for light polarised along c, where the crystal conducts best. That polarisation's ε₁ first rises through zero at 2.34 eV, but with an ε₂ of 18 that is too damped to count as a plasmon. The lowest zero that is sharp, or has little loss, is the plasmon at 12.02 eV.", "Up to 8 eV, the mean ε₂ of the transitions between bands has a local peak of 4.4 at 7.6 eV. For light polarised along c, the ε₂ of the transitions between bands is already over 1 at 0.3 eV, the lowest energy that is looked at, so no onset is given. A clear window, in which it stays under 1 just above the plasmon, is looked for only where the plasmon lies under 5 eV.", "At 633 nm, by axis, ε is 8.4 + 30i across c and −0.33 + 23i along c.", "The absorption of a small sphere of it in water has no strong, clear peak between 0.5 and 5 eV, but rises to 59 μm² per μm³ by 5 eV. The sphere's plasmon needs ε₁ near −3.5 and a small ε₂.", "From 1.14 eV to 2.33 eV, ε₁ is negative for one polarisation and positive for another, and that is the widest of several such stretches. But to count as hyperbolic it has to be larger in size than ε₂ in both, and no such range is 0.05 eV wide. Within that stretch it comes nearest at 1.56 eV, where ε is 7.2 + 27i across c and −4.9 + 28i along c."]}, "run_times": {"this_property": ["r²SCAN single point with independent-particle optics (3 atoms, 6,400 k-points, 54 bands, k·p interpolation between the k-points, spin-polarised): 5.2 min on 4 vCPUs (Intel Xeon)."]}}